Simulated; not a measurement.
{"property": "hyperfine couplings of a paramagnetic defect, as ESR and ENDOR would see them", "host": "wurtzite GaN", "formula": "GaN", "defect": "Cd on a site of Ga", "symbol": "Cd_Ga", "charge": 0, "spin_S": "1/2", "method": "Every coupling is calculated by DFT, and not measured, in the plane-wave PAW program VASP 6.6.1 (a patched build), with the tensors as in Szász, Hornos, Marsman and Gali (Phys. Rev. B 88, 075202). Each is under its method's name: the screened hybrid HSE06; DD-PBE0, an unscreened hybrid with a share of 1/ε∞ = 0.184 of exact exchange (with ε∞ from r²SCAN in our DFT code); the meta-GGA r²SCAN; or the GGA PBEsol. With less exact exchange a trapped carrier tends to spread further. The cell has 156 sites, on r²SCAN's lattice from our DFT code, with the Γ point alone, a cutoff of 405 eV and the PAW files Cd_GW, Ga_d_GW and N. The starting structure and the spin came from an earlier search over sites, shapes and spins, in r²SCAN and HSE06 in our DFT code. HSE06 relaxed it at that spin, aiming at forces under 0.05 eV/Å. Each method was then made self-consistent at that one structure and spin, from HSE06's orbitals. To show the one k-point's error, which is probably smaller in the hybrids, PBEsol was also run on a 2×2×2 Monkhorst–Pack mesh. The contact term includes VASP's perturbative term for the core's polarisation at N, which VASP finds with a GGA's potential in every method. It leaves out the frozen core's polarisation at Cd and Ga. The calculation is scalar-relativistic, with no spin–orbit coupling, and so has no g shift and no orbital term. It has no vibrations either. Nuclear spins, moments and abundances are from EasySpin's table, after Stone (IAEA INDC(NDS)-0658 and 0650).", "lab_check": "For nuclei other than transition-metal guests' own, the method passed its check against 73 measured couplings of 45 centres: HSE06's median error in a coupling's size was 7%, with 65 within 30%. DD-PBE0's was 7%, r²SCAN's 10% and PBEsol's 19%. HSE06's median error in 16 measured quadrupole couplings' sizes was 8%, and 58 of 71 centres had the point group of their source's model. Signs weren't checked, and many of the measured values were read from abstracts or from others' tables. Another 8 measured centres have no finished calculation.", "known_error": "In tests in HSE06 on a few centres, the largest coupling of the atom with the most spin changed by up to 7% in a cell twice as large (5 centres, in SiC, AlN, Si₃N₄ and HfO₂), by up to 3% with a higher cutoff and finer grids (9 centres), and by under 1% when relaxed further (10). In the first two of those tests, weaker couplings changed by up to 11% and 6%. All of those were at the Γ point. For five more centres in smaller cells of InGaZnO₄, In₂O₃ and ZnO, three of them at a mean-value point, the higher cutoff and finer grids changed none by over 4%. In narrower gaps the spin reaches further, and the errors are larger: for Se⁺ in Si, in PBEsol, 512 sites on a mesh changed the nearest Si's coupling by about 20%, and a weaker one by over a factor of two. Each PAW file was tested on a few small radicals or free ions, against all-electron X2C in PySCF in the same functional, with the coupling's operator by our own code. Each isotope below has VASP's error in a for the worst test with s-like spin, and for the worst with pure p or d spin, whose a comes from polarisation alone, where there was such a test. Those errors are percentages of the all-electron HSE06 value, and a positive one lies on the side away from zero. With p or d spin, much of r²SCAN's and PBEsol's difference from HSE06 in a is this error in the core's treatment, so b and the atoms' spins compare the functionals more fairly. The field gradients weren't tested in that way. Quadrupole couplings of B, Zn, Ga, Ge and In may be somewhat off. Searching 61 defects again, with three times the random moves, found a lower state at 7 of their 183 stable charges (4%).", "definitions": "Couplings are for H = S·A·I, with the state's whole spin S, and include the sign of the isotope's magnetic moment. The isotropic part a is the contact term. The axial part b is half of the dipolar principal value of largest size, so an axial tensor has a + 2b along its axis and a − b across it. At g = 2, 28.0 MHz splits a line by 1 mT. Vzz is the electric field gradient's principal value of largest size, and η is |Vxx − Vyy|/|Vzz|. In the methods other than HSE06, b and Vzz are from the principal values whose axes lie nearest to HSE06's. An atom's spin is the net spin, in electrons, of all the space that is nearer to it than to any other atom, so a vacancy's is shared among its neighbours. The parts by angular momentum are those within its PAW sphere, which misses much of a diffuse orbital and can take in some of a neighbour's. Places are in Å from the defect's middle. They and the axes are in the Cartesian frame of the primitive cell below. A small v is a vacancy.", "notes": ["In PBEsol on the mesh a level is partly filled, or a filled one lies above an empty one, so there the state isn't a gapped ground state at this spin."], "structure_in_HSE06": {"in_words": "One Cd lies on a 4-fold site of Ga, with 4 N at 2.14 to 2.26 Å.", "atoms_as_element_x_y_z_spin": ["Cd 0.00 0.00 0.00 0.04", "N 1.71 -1.06 -0.74 0.05", "N -0.07 2.01 -0.74 0.05", "N -0.07 -0.04 2.15 0.05", "N -1.85 -1.06 -0.75 0.56"]}, "spin_on_all_atoms_by_element": {"HSE06": {"Cd": 0.04, "Ga": -0.03, "N": 0.99}, "DD-PBE0": {"Cd": 0.04, "Ga": -0.02, "N": 0.98}, "r²SCAN": {"Cd": 0.03, "Ga": -0.03, "N": 0.99}, "PBEsol": {"Cd": 0.03, "Ga": 0.01, "N": 0.96}, "PBEsol on the mesh": {"Cd": 0.04, "Ga": 0.01, "N": 0.95}}, "isotopes": {"¹¹¹Cd": {"I": "1/2", "γ/2π_MHz/T": -9.069, "natural_abundance_percent": 12.8, "tests_on_radicals": {"with s-like spin": {"all_electron_a_in_HSE06_MHz": -3658, "VASP's_error_percent": {"HSE06": -2, "r²SCAN": -4, "PBEsol": 2}}, "VASP's_error_in_b_in_HSE06_percent": 3}}, "⁶⁹Ga": {"I": "3/2", "γ/2π_MHz/T": 10.248, "Q_barn": 0.171, "natural_abundance_percent": 60.108, "tests_on_radicals": {"with s-like spin": {"all_electron_a_in_HSE06_MHz": 1783, "VASP's_error_percent": {"HSE06": -1, "r²SCAN": -3, "PBEsol": 0}}, "with pure p spin": {"all_electron_a_in_HSE06_MHz": -310, "VASP's_error_percent": {"HSE06": 22, "r²SCAN": 31, "PBEsol": 5}}, "VASP's_error_in_b_in_HSE06_percent": -2}}, "¹⁴N": {"I": "1", "γ/2π_MHz/T": 3.078, "Q_barn": 0.02044, "natural_abundance_percent": 99.632, "tests_on_radicals": {"with s-like spin": {"all_electron_a_in_HSE06_MHz": 127, "VASP's_error_percent": {"HSE06": 2, "r²SCAN": 13, "PBEsol": 5}}, "with pure p spin": {"all_electron_a_in_HSE06_MHz": 26.2, "VASP's_error_percent": {"HSE06": 6, "r²SCAN": 67, "PBEsol": 22}}, "VASP's_error_in_b_in_HSE06_percent": 3}}}, "about_the_shells": "No symmetry was imposed on the runs. The approximate point group has those of the crystal's operations that keep the nearby atoms within 0.07 Å (0.2 Å in a flexible network, if its bonds match), and the main spins and their couplings within 15%, in HSE06 or on a mesh if one was run. Spins and tensors are averaged over it, since the supercell and its k-point often have less symmetry than the defect. Where they split like nuclei by more than that, the group found is too low. A shell is the nuclei of one element that lie about as far from the defect's middle and whose principal values match within about 5% of the largest, by symmetry or by chance. Its values are their mean, and its place, neighbours and axis are those of one of them. Only the defect's own atoms, those with the most spin and the most strongly coupled are given, and none that lies nearly as close to the defect's image in the next cell. The values are for one frozen structure, whose spin can be gathered on fewer atoms than ESR finds. A real centre that hops or tunnels between like distortions shows their average, and one on another of the host's sites may differ.", "approximate_point_group": "Cs", "shells": [{"nucleus": "¹¹¹Cd", "count": 1, "role": "the defect's own", "place_Å": "0.00 0.00 0.00", "from_the_nearest_atom_with_the_most_spin_Å": 2.26, "neighbours": "4 N at 2.14 to 2.26 Å", "spin_on_each_atom": {"HSE06": 0.041, "DD-PBE0": 0.04, "r²SCAN": 0.033, "PBEsol": 0.033, "PBEsol on the mesh": 0.04}, "spin_in_its_sphere_in_HSE06": {"s": -0.016, "p": 0.023, "d": 0.041, "f": 0.003}, "isotropic_a_MHz": {"HSE06": 421, "DD-PBE0": 362, "r²SCAN": 253, "PBEsol": 126, "PBEsol on the mesh": 147}, "axial_b_MHz": {"HSE06": -47.5, "DD-PBE0": -43.2, "r²SCAN": -32.4, "PBEsol": -26.7, "PBEsol on the mesh": -27.6}, "principal_values_in_HSE06_MHz": [469, 468, 326], "axis_of_b_in_HSE06": "0.82 0.47 0.33"}, {"nucleus": "⁶⁹Ga", "count": 2, "place_Å": "-1.64 -2.84 0.00", "from_the_nearest_atom_with_the_most_spin_Å": 1.94, "neighbours": "4 N at 1.93 to 1.94 Å", "spin_on_each_atom": {"HSE06": -0.006, "DD-PBE0": -0.005, "r²SCAN": -0.004, "PBEsol": 0.0, "PBEsol on the mesh": 0.0}, "spin_in_its_sphere_in_HSE06": {"s": -0.005, "p": -0.009, "d": 0.009}, "isotropic_a_MHz": {"HSE06": -94.3, "DD-PBE0": -85.3, "r²SCAN": -76.3, "PBEsol": -46.1, "PBEsol on the mesh": -48.4}, "axial_b_MHz": {"HSE06": 1.49, "DD-PBE0": 1.72, "r²SCAN": 1.79, "PBEsol": 1.88, "PBEsol on the mesh": 1.81}, "principal_values_in_HSE06_MHz": [-96.1, -95.6, -91.3], "axis_of_b_in_HSE06": "0.53 0.85 0.05", "quadrupole_coupling_eQVzz/h_MHz": {"HSE06": 11.9, "DD-PBE0": 10.8, "r²SCAN": 8.74, "PBEsol": 7.7, "PBEsol on the mesh": 7.88}, "η_in_HSE06": 0.27}, {"nucleus": "⁶⁹Ga", "count": 1, "place_Å": "-1.65 -0.95 -2.69", "from_the_nearest_atom_with_the_most_spin_Å": 1.95, "neighbours": "4 N at 1.94 to 1.95 Å", "spin_on_each_atom": {"HSE06": -0.005, "DD-PBE0": -0.004, "r²SCAN": -0.003, "PBEsol": 0.0, "PBEsol on the mesh": 0.0}, "spin_in_its_sphere_in_HSE06": {"s": -0.005, "p": -0.009, "d": 0.009}, "isotropic_a_MHz": {"HSE06": -86.1, "DD-PBE0": -78.6, "r²SCAN": -70.8, "PBEsol": -42.4, "PBEsol on the mesh": -44.5}, "axial_b_MHz": {"HSE06": 1.73, "DD-PBE0": 1.67, "r²SCAN": 1.55, "PBEsol": 1.68, "PBEsol on the mesh": 1.59}, "principal_values_in_HSE06_MHz": [-88.6, -87.1, -82.7], "axis_of_b_in_HSE06": "0.67 0.39 -0.63", "quadrupole_coupling_eQVzz/h_MHz": {"HSE06": 13.5, "DD-PBE0": 12.0, "r²SCAN": 9.39, "PBEsol": 7.79, "PBEsol on the mesh": 8.29}, "η_in_HSE06": 0.05}, {"nucleus": "¹⁴N", "count": 1, "role": "the one with the most spin in HSE06", "place_Å": "-1.85 -1.06 -0.75", "neighbours": "3 Ga at 1.94 to 1.95 Å and 1 Cd at 2.26 Å", "spin_on_each_atom": {"HSE06": 0.56, "DD-PBE0": 0.49, "r²SCAN": 0.365, "PBEsol": 0.258, "PBEsol on the mesh": 0.282}, "spin_in_its_sphere_in_HSE06": {"s": 0.015, "p": 0.377}, "isotropic_a_MHz": {"HSE06": 20.7, "DD-PBE0": 16.9, "r²SCAN": 24.2, "PBEsol": 7.83, "PBEsol on the mesh": 8.58}, "core's_part_of_a_in_HSE06_MHz": -27.6, "axial_b_MHz": {"HSE06": 27.0, "DD-PBE0": 23.8, "r²SCAN": 17.9, "PBEsol": 12.2, "PBEsol on the mesh": 13.0}, "principal_values_in_HSE06_MHz": [74.6, -6.35, -6.31], "axis_of_b_in_HSE06": "0.82 0.48 0.31", "quadrupole_coupling_eQVzz/h_MHz": {"HSE06": 3.74, "DD-PBE0": 3.15, "r²SCAN": 1.94, "PBEsol": 1.12, "PBEsol on the mesh": 1.27}, "η_in_HSE06": 0.03}, {"nucleus": "⁶⁹Ga", "count": 2, "place_Å": "3.16 -0.04 -0.03", "from_the_nearest_atom_with_the_most_spin_Å": 5.17, "neighbours": "4 N at 1.92 to 1.96 Å", "spin_on_each_atom": {"HSE06": 0.002, "DD-PBE0": 0.003, "r²SCAN": 0.002, "PBEsol": 0.003, "PBEsol on the mesh": 0.003}, "spin_in_its_sphere_in_HSE06": {"s": -0.001, "p": 0.002, "d": 0.003}, "isotropic_a_MHz": {"HSE06": -14.1, "DD-PBE0": -15.7, "r²SCAN": -20.4, "PBEsol": -11.6, "PBEsol on the mesh": -14.7}, "axial_b_MHz": {"HSE06": 2.19, "DD-PBE0": 2.45, "r²SCAN": 2.5, "PBEsol": 2.56, "PBEsol on the mesh": 2.44}, "principal_values_in_HSE06_MHz": [-16.9, -15.7, -9.72], "axis_of_b_in_HSE06": "0.76 0.55 0.35", "quadrupole_coupling_eQVzz/h_MHz": {"HSE06": -7.0, "DD-PBE0": -6.96, "r²SCAN": -7.16, "PBEsol": -7.35, "PBEsol on the mesh": -7.31}, "η_in_HSE06": 0.7}, {"nucleus": "⁶⁹Ga", "count": 1, "place_Å": "-4.83 -2.79 -0.02", "from_the_nearest_atom_with_the_most_spin_Å": 3.52, "neighbours": "4 N at 1.94 to 1.95 Å", "spin_on_each_atom": {"HSE06": -0.002, "DD-PBE0": -0.002, "r²SCAN": -0.002, "PBEsol": -0.001, "PBEsol on the mesh": -0.001}, "spin_in_its_sphere_in_HSE06": {"s": -0.001, "p": -0.002, "d": 0.001}, "isotropic_a_MHz": {"HSE06": -15.1, "DD-PBE0": -15.7, "r²SCAN": -18.9, "PBEsol": -14.2, "PBEsol on the mesh": -13.6}, "axial_b_MHz": {"HSE06": 0.4, "DD-PBE0": 0.41, "r²SCAN": 0.51, "PBEsol": 0.55, "PBEsol on the mesh": 0.45}, "principal_values_in_HSE06_MHz": [-15.5, -15.4, -14.3], "axis_of_b_in_HSE06": "0.86 0.50 -0.10", "quadrupole_coupling_eQVzz/h_MHz": {"HSE06": -1.7, "DD-PBE0": -1.48, "r²SCAN": -0.96, "PBEsol": -0.6, "PBEsol on the mesh": -0.86}, "η_in_HSE06": 0.83}, {"nucleus": "⁶⁹Ga", "count": 2, "place_Å": "1.55 -0.96 2.61", "from_the_nearest_atom_with_the_most_spin_Å": 4.77, "neighbours": "4 N at 1.91 to 1.95 Å", "spin_on_each_atom": {"HSE06": 0.0, "DD-PBE0": 0.0, "r²SCAN": 0.0, "PBEsol": 0.001, "PBEsol on the mesh": 0.001}, "spin_in_its_sphere_in_HSE06": {"s": -0.001, "d": 0.001}, "isotropic_a_MHz": {"HSE06": -12.9, "DD-PBE0": -13.8, "r²SCAN": -16.2, "PBEsol": -10.5, "PBEsol on the mesh": -10.2}, "axial_b_MHz": {"HSE06": 0.86, "DD-PBE0": 0.92, "r²SCAN": 0.82, "PBEsol": 0.8, "PBEsol on the mesh": 0.97}, "principal_values_in_HSE06_MHz": [-14.0, -13.6, -11.2], "axis_of_b_in_HSE06": "0.82 -0.54 0.18", "quadrupole_coupling_eQVzz/h_MHz": {"HSE06": -8.3, "DD-PBE0": -8.32, "r²SCAN": -8.61, "PBEsol": -8.76, "PBEsol on the mesh": -8.57}, "η_in_HSE06": 0.12}, {"nucleus": "¹⁴N", "count": 2, "place_Å": "1.71 -1.06 -0.74", "from_the_nearest_atom_with_the_most_spin_Å": 3.56, "neighbours": "3 Ga at 1.90 to 1.92 Å and 1 Cd at 2.14 Å", "spin_on_each_atom": {"HSE06": 0.054, "DD-PBE0": 0.056, "r²SCAN": 0.055, "PBEsol": 0.05, "PBEsol on the mesh": 0.064}, "spin_in_its_sphere_in_HSE06": {"s": 0.002, "p": 0.04}, "isotropic_a_MHz": {"HSE06": 1.71, "DD-PBE0": 1.44, "r²SCAN": 3.09, "PBEsol": 1.18, "PBEsol on the mesh": 1.48}, "core's_part_of_a_in_HSE06_MHz": -2.95, "axial_b_MHz": {"HSE06": 2.97, "DD-PBE0": 3.07, "r²SCAN": 2.97, "PBEsol": 2.58, "PBEsol on the mesh": 2.63}, "principal_values_in_HSE06_MHz": [7.66, -1.29, -1.24], "axis_of_b_in_HSE06": "1.00 0.06 0.01", "quadrupole_coupling_eQVzz/h_MHz": {"HSE06": -0.73, "DD-PBE0": -0.77, "r²SCAN": -0.87, "PBEsol": -0.82, "PBEsol on the mesh": -0.63}, "η_in_HSE06": 0.63}], "agreement_between_methods": {"about": "Each is against HSE06. The overlap is 1 − Σ|s − s′|/Σ(|s| + |s′|) over all atoms, and is 1 where their spins are the same. The counts and the mean are over the shells above that have a principal value of 5 MHz or more in HSE06, and the mean is of the changes' sizes, in the principal value whose axis lies nearest to that of HSE06's largest.", "DD-PBE0": {"overlap_of_the_atoms'_spins": 0.93, "shells_with_the_same_sign_of_a": "8 of 8", "same_strongest_shell": true, "mean_change_in_the_largest_principal_value_percent": 8}, "r²SCAN": {"overlap_of_the_atoms'_spins": 0.79, "shells_with_the_same_sign_of_a": "8 of 8", "same_strongest_shell": true, "mean_change_in_the_largest_principal_value_percent": 25}, "PBEsol": {"overlap_of_the_atoms'_spins": 0.66, "shells_with_the_same_sign_of_a": "8 of 8", "same_strongest_shell": true, "mean_change_in_the_largest_principal_value_percent": 35}}, "host_crystal": {"space_group": "P6_3mc", "primitive_cell_Å": ["3.1839 0.0000 0.0000", "-1.5920 2.7574 0.0000", "0.0000 0.0000 5.1846"], "supercell_matrix": [[3, -1, 1], [-2, -3, 2], [1, -2, -2]], "nearest_image_Å": 12.6}, "run_times": ["a rough start in PBEsol or PBEsol+U, an HSE06 relaxation, and the couplings in HSE06 and then in the three other methods, and in PBEsol on a mesh, in VASP (156 atoms): 9,204 s on 32 vCPUs (Intel Xeon)."]}